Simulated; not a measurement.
{"formula": "La3Cu4Ge4", "space_group": "Immm", "property": "orbital make-up of the electronic states", "method": {"name": "r²SCAN, with Löwdin's projections of the states", "program": "our DFT code", "known_error": "In our tests on 61 crystals, our DFT code and VASP agreed within 0.05 eV on a centre and 1 point on a share nine times in ten, but another choice of orbitals often changes a share by 10 to 60% of itself, and typically moves a centre by 0.1 eV, or by 0.3 for an early metal's d and 0.7 for a metal's p."}, "notes": ["Our DFT code projects the states on free atoms' orbitals, made orthogonal by Löwdin's method, and our own script averages over energy, so counts and shares are approximate.", "A shell's centre is the mean energy of the middle 80% of its filled states, over all its element's atoms, and its marks are the means around their 10% and 90% points. Its count includes its share of the bonds, so a formally empty shell has one too.", "Energies are from the Fermi level, and states are counted down to −12 eV, or −17 for La 5d, Ge 4s and Ge 4p. A shell may have gaps between its marks, so its centre is a mean and needn't be a level. Weight in a distant band can pull a mark far out, and the centre too.", "Densities of states are of both spins, and are converged to about 5%, except beside narrow peaks and in dips. Those at the Fermi level are averaged over about 0.1 eV, so beside a steep edge they take in its tail.", "The rest of the states lies in shells that aren't named, such as most elements' outer s, or in no orbital, as between the atoms. Most metals' empty p shells aren't projected on, so their neighbours' counts and shares take in part of that weight.", "The d shell of La is wide enough to take in part of the neighbours' states, so its weight in the filled states and at the Fermi level can be too high.", "The f shell of La is empty in the free atom, so its count is mixed in from other states, and its weight in the filled states and at the Fermi level depends much on the projection."], "structure": {"cell": {"a": 4.286, "b": 4.255, "c": 24.399}, "sites": [["La", "2a", 0, 0, 0], ["La", "4j", 0.5, 0, 0.3467], ["Cu", "4i", 0, 0, 0.2499], ["Cu", "4j", 0.5, 0, 0.0972], ["Ge", "4i", 0, 0, 0.4478], ["Ge", "4j", 0.5, 0, 0.1964]], "relaxed_in": "r²SCAN", "starting_structure": "a calculated one from the Open Quantum Materials Database"}, "values": {"filled_shells": {"La 5d": {"electrons_per_atom": 2.2, "centre_eV": -2.35, "lower_mark_eV": -7.5, "upper_mark_eV": -0.3}, "La 4f": {"electrons_per_atom": 0.2, "centre_eV": -1.78, "lower_mark_eV": -4.9, "upper_mark_eV": -0.3}, "Cu 3d": {"electrons_per_atom": 9.7, "centre_eV": -3.25, "lower_mark_eV": -4.0, "upper_mark_eV": -2.3}, "Ge 4s": {"electrons_per_atom": 1.4, "centre_eV": -8.64, "lower_mark_eV": -9.8, "upper_mark_eV": -4.3}, "Ge 4p": {"electrons_per_atom": 3.2, "centre_eV": -2.55, "lower_mark_eV": -5.2, "upper_mark_eV": -0.6}}, "states_at_the_fermi_level_per_eV_per_atom": 0.38, "mean_states_per_eV_per_atom_in_ranges_from_the_fermi_level": {"−1.5 to 0 eV": 0.62, "−0.3 to 0 eV": 0.42, "0 to 0.3 eV": 0.33, "0 to 1.5 eV": 0.33}, "shares_at_the_fermi_level_percent": {"La 5d": 46, "Ge 4p": 28, "Cu 3d": 10, "La 4f": 5, "Ge 4s": 2, "the rest": 10}, "states_at_the_fermi_level_per_eV_per_atom_of_its_element": {"La 5d": 0.63, "La 4f": 0.065, "Cu 3d": 0.11, "Ge 4s": 0.019, "Ge 4p": 0.29}}, "ground_state": {"method": "r²SCAN", "program": "our DFT code", "energy_above_hull_meV_per_atom": 0, "magnetic_order": "none"}, "notes_on_the_results": {"notes": ["Within 1.5 eV of the Fermi level the density of states, per eV and atom and averaged over about 0.1 eV, is highest (0.85) at −1.20 eV. Within 1.5 eV of the Fermi level it is lowest (0.22) at +1.25 eV."]}, "run_times": {"this_property": ["Our DFT code, r²SCAN single point with density of states (11 atoms, 9×9×9 k-mesh, 16×16×16 k-mesh for the density of states): 77 s on 16 vCPUs (AMD EPYC)."]}}